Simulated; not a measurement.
{"formula": "Rb2AgNbS4", "space_group": "Fddd", "property": "electronic permittivity and Born charges", "method": {"name": "HSE06 perturbation theory, with the ions held, on the structure from r²SCAN+rVV10", "program": "dft", "known_error": "In our tests of HSE06 on 19 crystals without moments, the electronic permittivity was typically 2% from the measured one, and at worst 35% too low."}, "notes": ["The indices and the reflectance, at normal incidence, hold well below the gap and above the vibrations, and the polarisability is by Clausius and Mossotti's relation. A single permittivity is a mean over directions, and the single index and the reflectance follow from the mean electronic permittivity. The principal indices are listed lowest first, and the birefringence is their spread.", "Tensors have x along a and y in the plane of a and b, and a Born tensor is that of the atom at its site's listed position, with a row for each direction of the field.", "The structure's stability wasn't tested in HSE06.", "The remaining notes are on the crystal's structure and ground state.", "r²SCAN+rVV10 puts Cu's and Ag's filled d levels too high, so such a compound's gap is typically 0.6 to 1.1 eV too narrow, and can close."], "values": {"electronic_permittivity": 3.91, "refractive_index": 1.98, "principal_refractive_indices": [1.866, 1.913, 2.139], "birefringence": 0.273, "reflectance_below_the_gap": 0.108, "electronic_polarisability_Å3_per_formula_unit": 27.2, "electronic_permittivity_tensor": [[4.58, 0, 0], [0, 3.66, 0], [0, 0, 3.48]], "born_charges_e": [{"site": "Rb", "mean": 1.28, "tensor": [[1.17, 0.02, 0], [0.08, 1.35, 0], [0, 0, 1.3]]}, {"site": "Ag", "mean": 0.38, "tensor": [[0.29, 0, 0], [0, 0.42, 0], [0, 0, 0.43]]}, {"site": "Nb", "mean": 2.58, "tensor": [[3.8, 0, 0], [0, 2.22, 0], [0, 0, 1.73]]}, {"site": "S", "mean": -1.38, "tensor": [[-1.61, 0.84, -0.69], [0.44, -1.34, 0.7], [-0.3, 0.6, -1.19]]}]}, "structure": {"origin_choice": 2, "cell": {"a": 5.906, "b": 13.459, "c": 23.266}, "sites": [["Rb", "16g", 0.125, 0.125, 0.4443], ["Ag", "8a", 0.125, 0.125, 0.125], ["Nb", "8b", 0.125, 0.125, 0.625], ["S", "32h", 0.0917, 0.2737, 0.9322]], "relaxed_in": "r²SCAN+rVV10", "starting_structure": "a measured one from the Crystallography Open Database"}, "ground_state": {"method": "r²SCAN+rVV10", "program": "dft", "energy_above_hull_meV_per_atom": 0, "magnetic_order": "none"}, "run_times": {"this_property": ["HSE06 single point (16 atoms, 12 k-points): 22 s on 16 vCPUs (Intel Xeon).", "HSE06 DFPT permittivity and Born charges with their ground state (16 atoms, 12 k-points, further k-points of its own for the field's response): 2.7 min on 32 vCPUs (Intel Xeon).", "Together these used 92 vCPU-minutes."]}}